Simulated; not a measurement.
{"formula": "Li3MnCr2Se6", "space_group": "C2/m", "property": "orbital make-up of the electronic states", "method": {"name": "r²SCAN, with Löwdin's projections of the states", "program": "our DFT code", "known_error": "In our tests on 61 crystals, our DFT code and VASP agreed within 0.05 eV on a centre and 1 point on a share nine times in ten, but another choice of orbitals often changes a share by 10 to 60% of itself, and typically moves a centre by 0.1 eV, or by 0.3 for an early metal's d and 0.7 for a metal's p."}, "notes": ["Our DFT code projects the states on free atoms' orbitals, made orthogonal by Löwdin's method, and our own script averages over energy, so counts and shares are approximate.", "A shell's centre is the mean energy of the middle 80% of its filled states, over all its element's atoms, and its marks are the means around their 10% and 90% points. Its count includes its share of the bonds, so a formally empty shell has one too.", "Energies are from the Fermi level, and states are counted down to −12 eV, or −17 for Cr 3d and Se 4p. A shell may have gaps between its marks, so its centre is a mean and needn't be a level. Weight in a distant band can pull a mark far out, and the centre too.", "Densities of states are of both spins, and are converged to about 5%, except beside narrow peaks and in dips. Those at the Fermi level are averaged over about 0.1 eV, so beside a steep edge they take in its tail.", "The rest of the states lies in shells that aren't named, such as most elements' outer s, or in no orbital, as between the atoms. Most metals' empty p shells aren't projected on, so their neighbours' counts and shares take in part of that weight.", "These states are calculated without spin–orbit coupling, which would split Se 4p.", "The remaining notes are on the crystal's structure and ground state.", "Without a U, r²SCAN can turn an insulating sulfide or selenide with moments into a metal, as r²SCAN did GaV₄S₈ in our tests, though most such metals had no gap in HSE06 either.", "r²SCAN can give a metal moments that are too large, or that the real one lacks, and can choose the wrong order."], "structure": {"cell": {"a": 6.427, "b": 11.154, "c": 6.622, "beta": 109.05}, "sites": [["Li", "2a", 0, 0, 0], ["Li", "4g", 0, 0.337, 0], ["Mn", "2d", 0, 0.5, 0.5], ["Cr", "4h", 0, 0.1669, 0.5], ["Se", "4i", 0.2367, 0, 0.7258], ["Se", "8j", 0.2458, 0.3304, 0.7272]], "relaxed_in": "r²SCAN", "starting_structure": "a calculated one from the Alexandria database"}, "values": {"filled_shells": {"Mn 3d": {"electrons_per_atom": 5.3, "centre_eV": -3.41, "lower_mark_eV": -4.6, "upper_mark_eV": -1.7}, "Cr 3d": {"electrons_per_atom": 4.7, "centre_eV": -2.4, "lower_mark_eV": -4.9, "upper_mark_eV": -1.2}, "Se 4p": {"electrons_per_atom": 4.9, "centre_eV": -2.97, "lower_mark_eV": -4.8, "upper_mark_eV": -1.1}}, "states_at_the_fermi_level_per_eV_per_atom": 0.34, "mean_states_per_eV_per_atom_in_ranges_from_the_fermi_level": {"−1.5 to 0 eV": 0.4, "−0.3 to 0 eV": 0.28, "0 to 0.3 eV": 0.24, "0 to 1.5 eV": 0.17}, "shares_at_the_fermi_level_percent": {"Se 4p": 62, "Mn 3d": 22, "Cr 3d": 9, "the rest": 7}, "states_at_the_fermi_level_per_eV_per_atom_of_its_element": {"Mn 3d": 0.9, "Cr 3d": 0.18, "Se 4p": 0.42}}, "ground_state": {"method": "r²SCAN", "program": "our DFT code", "energy_above_hull_meV_per_atom": 25, "magnetic_order": "ferromagnetic"}, "notes_on_the_results": {"notes": ["Within 1.5 eV of the Fermi level the density of states, per eV and atom and averaged over about 0.1 eV, is highest (0.79) at the lower end of that range. Unaveraged, it is under 0.002, as in a gap or a very light band, from about +0.62 to +1.02 eV.", "The remaining notes are on the crystal's structure and ground state.", "The ground state's Fermi level lies about 0.7 eV below a gap of about 0.4 eV, with 1 hole between them for every 12 atoms."]}, "run_times": {"this_property": ["Our DFT code, r²SCAN single point with density of states (12 atoms, 294 k-points, 1,584-point k-mesh for the density of states, spin-polarised): 2.5 min on 16 vCPUs (Intel Xeon)."]}}